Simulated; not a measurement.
{"formula": "Ca3Cu2Ga4", "space_group": "C2/m", "property": "orbital make-up of the electronic states", "method": {"name": "r²SCAN, with Löwdin's projections of the states", "program": "our DFT code", "known_error": "In our tests on 61 crystals, our DFT code and VASP agreed within 0.05 eV on a centre and 1 point on a share nine times in ten, but another choice of orbitals often changes a share by 10 to 60% of itself, and typically moves a centre by 0.1 eV, or by 0.3 for an early metal's d and 0.7 for a metal's p."}, "notes": ["Our DFT code projects the states on free atoms' orbitals, made orthogonal by Löwdin's method, and our own script averages over energy, so counts and shares are approximate.", "A shell's centre is the mean energy of the middle 80% of its filled states, over all its element's atoms, and its marks are the means around their 10% and 90% points. Its count includes its share of the bonds, so a formally empty shell has one too.", "Energies are from the Fermi level, and states are counted down to −12 eV, or −17 for Ga 4s and Ga 4p. A shell may have gaps between its marks, so its centre is a mean and needn't be a level. Weight in a distant band can pull a mark far out, and the centre too.", "Densities of states are of both spins, and are converged to about 5%, except beside narrow peaks and in dips. Those at the Fermi level are averaged over about 0.1 eV, so beside a steep edge they take in its tail.", "The rest of the states lies in shells that aren't named, such as most elements' outer s, or in no orbital, as between the atoms. Most metals' empty p shells aren't projected on, so their neighbours' counts and shares take in part of that weight.", "The empty d shell of Ca is projected on for the shares, and not for the counts.", "The d shell of Ca is wide enough to take in part of the neighbours' states, so its weight at the Fermi level can be too high."], "values": {"filled_shells": {"Cu 3d": {"electrons_per_atom": 9.7, "centre_eV": -3.15, "lower_mark_eV": -3.6, "upper_mark_eV": -2.5}, "Ga 4s": {"electrons_per_atom": 1.4, "centre_eV": -6.14, "lower_mark_eV": -8.2, "upper_mark_eV": -2.0}, "Ga 4p": {"electrons_per_atom": 2.8, "centre_eV": -2.04, "lower_mark_eV": -5.5, "upper_mark_eV": -0.3}}, "states_at_the_fermi_level_per_eV_per_atom": 0.48, "mean_states_per_eV_per_atom_in_ranges_from_the_fermi_level": {"−1.5 to 0 eV": 0.52, "−0.3 to 0 eV": 0.49, "0 to 0.3 eV": 0.47, "0 to 1.5 eV": 0.4}, "shares_at_the_fermi_level_percent": {"Ga 4p": 55, "Ca 3d": 29, "Cu 3d": 5, "Ga 4s": 3, "the rest": 7}, "states_at_the_fermi_level_per_eV_per_atom_of_its_element": {"Ca 3d": 0.41, "Cu 3d": 0.11, "Ga 4s": 0.038, "Ga 4p": 0.6}}, "structure": {"cell": {"a": 10.621, "b": 4.332, "c": 8.453, "beta": 105.61}, "sites": [["Ca", "2a", 0, 0, 0], ["Ca", "4i", 0.3762, 0, 0.3097], ["Cu", "4i", 0.3267, 0, 0.6645], ["Ga", "4i", 0.1089, 0, 0.4227], ["Ga", "4i", 0.2744, 0, 0.928]], "relaxed_in": "r²SCAN", "starting_structure": "a calculated one from the Alexandria database"}, "ground_state": {"method": "r²SCAN", "program": "our DFT code", "energy_above_hull_meV_per_atom": 25, "magnetic_order": "none"}, "notes_on_the_results": {"notes": ["Within 1.5 eV of the Fermi level the density of states, per eV and atom and averaged over about 0.1 eV, is highest (0.59) at −0.45 eV. Within 1.5 eV of the Fermi level it is lowest (0.33) at +0.55 eV.", "The remaining notes are on the crystal's structure and ground state.", "Another structure of this formula, one from Alexandria in space group C2/m too but with its atoms arranged differently, lies 7 meV per atom below the crystal."]}, "run_times": {"this_property": ["Our DFT code, r²SCAN single point with density of states, 2 runs (9 atoms, 405 k-points, 2,312-point k-mesh for the density of states): 29 to 33 s each on 16 vCPUs (AMD EPYC).", "Of these, the runs added for the analysis of the shells (methods run: r²SCAN) used 8.8 vCPU-minutes.", "Of these, the runs added for the analysis of the Fermi level (methods run: r²SCAN) used 7.7 vCPU-minutes.", "A calculation may also rest on runs that weren't added for it."]}}